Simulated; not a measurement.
{"formula": "Y4Au3Ge", "space_group": "Pmm2", "property": "optical response and colour of a metal", "method": {"name": "r²SCAN", "program": "dft", "known_error": "In our tests on 21 metals, its reflectance near 633 nm missed the measured one by 4 percentage points in the median, but by 19 to 28 in copper, TiN and AuAl₂, and in an earlier test by 38 in VN."}, "notes": ["The spectrum is that of independent particles, without local fields or spin–orbit coupling. The free electrons' damping isn't calculated, but taken as 0.1 eV. The transitions between bands are smeared by 0.1 eV, and their lifetimes, which would smooth peaks and dips, are left out.", "A reflectance is a flat surface's at normal incidence, and the colour is that of its mirror reflection in daylight. They and ε are means over polarisations. The film is free-standing and has that mean ε, and the sunlight is AM1.5G. The sphere is far smaller than the wavelength, and a value for a range is a mean over photon energy.", "r²SCAN puts the filled d bands of Au too high, so any transitions from them begin too low, in a true metal by some tenths of an eV.", "The lowest plasmon is taken as the first energy at which ε₁ rises through zero with an ε₂ under 2, or under 5 if that zero is sharp. The strongest peak of energy loss can lie far higher. Over 8 eV ε₁ often grazes zero, so the plasmon can be many eV wide, and another zero could have counted. Its energy hasn't been tested against measurement."], "values": {"unscreened_plasma_energy_of_free_electrons_eV": 3.02, "least_unscreened_plasma_energy_over_polarisations_eV": 1.28, "polarisation_of_plasmon_and_onset": "along a", "lowest_plasmon_eV": 12.84, "interband_onset_eV": null, "reflectance_percent": {"450 nm": 45, "550 nm": 48, "633 nm": 55, "650 nm": 55}, "permittivity_at_633_nm": {"ε1": -4.1, "ε2": 14}, "interband_ε2": {"0.5 eV": 71, "0.75 eV": 37, "1 eV": 26, "1.25 eV": 24, "1.5 eV": 23, "2 eV": 13, "3 eV": 6.8, "5 eV": 8.4}, "plasmonic_quality_−ε1/ε2_at_633_nm": 0.29, "colour_CIELAB": {"L*": 76, "a*": 3, "b*": 6, "C*": 6}, "sunlight_absorbed_by_an_opaque_piece_percent": 44, "daylight_through_a_10_nm_film_percent": 36, "width_of_hyperbolic_range_eV": 0.0, "absorption_of_a_small_sphere_in_water_um2_per_um3": {"400 to 700 nm": 25, "700 to 1350 nm": 6.1}, "mean_interband_ε2_from_800_to_2500_nm": 33}, "structure": {"cell": {"a": 3.921, "b": 4.404, "c": 11.031}, "sites": [["Y", "1a", 0, 0, 0], ["Y", "1b", 0, 0.5, 0.2743], ["Y", "1c", 0.5, 0, 0.4964], ["Y", "1d", 0.5, 0.5, 0.7767], ["Au", "1a", 0, 0, 0.7274], ["Au", "1b", 0, 0.5, 0.5479], ["Au", "1c", 0.5, 0, 0.2208], ["Ge", "1d", 0.5, 0.5, 0.052]], "relaxed_in": "r²SCAN", "starting_structure": "a calculated one from the Alexandria database"}, "ground_state": {"method": "r²SCAN", "program": "dft", "energy_above_hull_meV_per_atom": 22, "magnetic_order": "none"}, "notes_on_the_results": {"notes": ["The free electrons' plasma energy is 3.02 eV (4.2 along a, 2.9 along b and 1.3 along c). The plasmon is given for light polarised along a, where the crystal conducts best. That polarisation's ε₁ first rises through zero at 3.18 eV, but with an ε₂ of 6.1 that is too damped to count as a plasmon. The lowest zero that is sharp, or has little loss, is the plasmon at 12.84 eV.", "Up to 8 eV, the mean ε₂ of the transitions between bands has a local peak of 9.0 at 4.8 eV. For light polarised along a, the ε₂ of the transitions between bands is already over 1 at 0.3 eV, the lowest energy that is looked at, so no onset is given. A clear window, in which it stays under 1 just above the plasmon, is looked for only where the plasmon lies under 5 eV.", "At 633 nm, depending on the polarisation, it reflects 53% along a, 53% along b and 58% along c, a contrast of 5 points.", "The absorption of a small sphere of it in water has no strong, clear peak between 0.5 and 5 eV, but rises to 54 μm² per μm³ by 5 eV. The sphere's plasmon needs ε₁ near −3.5 and a small ε₂.", "From 4.77 eV to 5.63 eV, ε₁ is negative for one polarisation and positive for another, and that is the widest of several such stretches. But to count as hyperbolic it has to be larger in size than ε₂ in both, and no such range is 0.05 eV wide. Within that stretch it comes nearest at 4.93 eV, where ε is 1.6 + 8.8i along a, −1.7 + 9.4i along b and 1.0 + 8.0i along c."]}, "run_times": {"this_property": ["r²SCAN single point with independent-particle optics (8 atoms, 324 k-points, 162-point k-mesh for the optics, 134 bands, k·p interpolation between the k-points): 2.0 min on 4 vCPUs (AMD EPYC)."]}}